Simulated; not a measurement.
{"formula": "ZrMnC", "space_group": "P-62m", "property": "optical response and colour of a metal", "method": {"name": "r²SCAN", "program": "dft", "known_error": "In our tests on 21 metals, its reflectance near 633 nm missed the measured one by 4 percentage points in the median, but by 19 to 28 in copper, TiN and AuAl₂, and in an earlier test by 38 in VN."}, "notes": ["The spectrum is that of independent particles, without local fields or spin–orbit coupling. The free electrons' damping isn't calculated, but taken as 0.1 eV. The transitions between bands are smeared by 0.1 eV, and their lifetimes, which would smooth peaks and dips, are left out.", "A reflectance is a flat surface's at normal incidence, and the colour is that of its mirror reflection in daylight. They and ε are means over polarisations. The film is free-standing and has that mean ε, and the sunlight is AM1.5G. The sphere is far smaller than the wavelength, and a value for a range is a mean over photon energy. The dip is the lowest clear local minimum from 390 to 750 nm, and its place is only rough.", "These are the figures of the magnetic order that is given, and can change much with that order. The plasma energy and colour can be far off if the moments are false.", "The lowest plasmon is taken as the first energy at which ε₁ rises through zero with an ε₂ under 2, or under 5 if that zero is sharp. The strongest peak of energy loss can lie far higher. Over 8 eV ε₁ often grazes zero, so the plasmon can be many eV wide, and another zero could have counted. Its energy hasn't been tested against measurement.", "The remaining notes are on the crystal's structure and ground state.", "r²SCAN can give a metal moments that are too large, or that the real one lacks, and can choose the wrong order."], "values": {"unscreened_plasma_energy_of_free_electrons_eV": 2.57, "least_unscreened_plasma_energy_over_polarisations_eV": 1.87, "polarisation_of_plasmon_and_onset": "along c", "lowest_plasmon_eV": 19.74, "interband_onset_eV": null, "reflectance_percent": {"450 nm": 46, "550 nm": 55, "633 nm": 54, "650 nm": 53}, "permittivity_at_633_nm": {"ε1": 12, "ε2": 27}, "dip_in_reflectance": {"wavelength_nm": 390, "reflectance_percent": 38}, "interband_ε2": {"0.5 eV": 31, "0.75 eV": 24, "1 eV": 25, "1.25 eV": 24, "1.5 eV": 22, "2 eV": 28, "3 eV": 11, "5 eV": 10}, "colour_CIELAB": {"L*": 79, "a*": -2, "b*": 8, "C*": 8}, "sunlight_absorbed_by_an_opaque_piece_percent": 48, "daylight_through_a_10_nm_film_percent": 20, "width_of_hyperbolic_range_eV": 0.0, "absorption_of_a_small_sphere_in_water_um2_per_um3": {"400 to 700 nm": 14, "700 to 1350 nm": 4.3}, "mean_interband_ε2_from_800_to_2500_nm": 25}, "structure": {"cell": {"a": 6.2, "c": 3.317}, "sites": [["Zr", "3f", 0.4095, 0, 0], ["Mn", "3g", 0.7597, 0, 0.5], ["C", "1a", 0, 0, 0], ["C", "2d", "1/3", "2/3", 0.5]], "relaxed_in": "r²SCAN", "starting_structure": "a guess, made by putting other elements into a known structure and scaling its cell"}, "ground_state": {"method": "r²SCAN", "program": "dft", "energy_above_hull_meV_per_atom": 427, "magnetic_order": "ferromagnetic"}, "notes_on_the_results": {"notes": ["The free electrons' plasma energy is 2.57 eV (1.9 across c and 3.6 along c). The plasmon is given for light polarised along c, where the crystal conducts best. That polarisation's ε₁ first rises through zero at 0.87 eV, but with an ε₂ of 26 that is too damped to count as a plasmon. The lowest zero that is sharp, or has little loss, is the plasmon at 19.74 eV.", "Up to 8 eV, the mean ε₂ of the transitions between bands has local peaks of 29 at 2.0 eV and 14 at 4.0 eV. For light polarised along c, the ε₂ of the transitions between bands is already over 1 at 0.3 eV, the lowest energy that is looked at, so no onset is given. A clear window, in which it stays under 1 just above the plasmon, is looked for only where the plasmon lies under 5 eV.", "At 633 nm, depending on the polarisation, it reflects 56% across c and 51% along c, a contrast of 5 points.", "The absorption of a small sphere of it in water has no strong, clear peak between 0.5 and 5 eV, but rises to 42 μm² per μm³ by 5 eV. The sphere's plasmon needs ε₁ near −3.5 and a small ε₂.", "From 0.44 eV to 0.86 eV, ε₁ is negative for one polarisation and positive for another, and that is the widest of several such stretches. But to count as hyperbolic it has to be larger in size than ε₂ in both, and no such range is 0.05 eV wide. Within that stretch it comes nearest at 0.55 eV, where ε is 10 + 27i across c and −16 + 46i along c."]}, "run_times": {"this_property": ["r²SCAN single point with independent-particle optics (9 atoms, 960 k-points, 117 bands, k·p interpolation between the k-points, spin-polarised): 2.9 min on 4 vCPUs (AMD EPYC)."]}}